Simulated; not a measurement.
{"formula": "AgGa4Al5", "space_group": "C2/m", "property": "relaxed structure and formation energy", "method": {"name": "r²SCAN", "program": "dft", "known_error": "On alloys and other crystals with few anions or none in our tests, it missed measured formation enthalpies by 0.05 eV per atom and volumes by 1.5% on average. Its competing phases and elements may have used any of our builds. Put on one zero, their energies agreed within 0.13 meV per atom in nine of ten, but about one magnetic run in fifty ended in another state."}, "notes": ["The hull is built from a list of measured and predicted phases of these elements, in the same method. Most of those were relaxed by a learned potential and then loosely by DFT, which in a few left the potential's cell as it was.", "In our tests the cohesive energies of 22 transition metals missed by 0.4 eV per atom on average, and a compound carries its elements' errors in proportion.", "The states at the Fermi level are averaged over about 0.1 eV.", "A label such as Ga1 counts that element's sites, in the structure's order.", "The formation energy is relative to fcc Ag, α-Ga and fcc Al.", "Our list of phases has no other structure of this formula, so none was compared."], "structure": {"cell": {"a": 5.065, "b": 2.925, "c": 22.356, "beta": 94.15}, "sites": [["Ag", "2a", 0, 0, 0], ["Ga", "4i", 0.2005, 0, 0.601], ["Ga", "4i", 0.3984, 0, 0.1986], ["Al", "2d", 0, 0.5, 0.5], ["Al", "4i", 0.0985, 0, 0.2977], ["Al", "4i", 0.3013, 0, 0.9008]], "relaxed_in": "r²SCAN", "before_relaxation": {"source": "a calculated one from the Alexandria database", "space_group": "C2/m", "cell": {"a": 5.037, "b": 2.864, "c": 24.09, "beta": 93.74}, "sites": [["Ag", "2a", 0, 0, 0], ["Ga", "4i", 0.2208, 0, 0.6012], ["Ga", "4i", 0.3736, 0, 0.1957], ["Al", "2d", 0, 0.5, 0.5], ["Al", "4i", 0.0681, 0, 0.2974], ["Al", "4i", 0.307, 0, 0.9036]]}}, "values": {"formation_energy_eV_per_atom": 0.066, "energy_above_hull_meV_per_atom": 75, "cohesive_energy_eV_per_atom": 3.15, "band_gap_eV": 0.0, "states_at_fermi_level_per_eV_per_atom": 0.31, "unenhanced_sommerfeld_coefficient_mJ_per_K2_per_mol_of_atoms": 0.74, "density_g_per_cm3": 5.25, "volume_Å3_per_atom": 16.52, "magnetic_order": "none", "dimensions_of_bonding": 3, "is_polar": false, "nearest_neighbours_Å": {"Ag–Al": 2.78, "Ga–Al": 2.78}, "neighbours": {"Ag": "6 Al at 2.78 Å and 6 Ag at 2.92 Å [cuboctahedron]", "Ga1": "6 Al (2 at 2.81 and 4 at 2.82 Å) and 6 Ga at 2.92 Å [cuboctahedron]", "Ga2": "6 Al (2 at 2.78 and 4 at 2.79 Å) and 6 Ga at 2.92 Å [cuboctahedron]", "Al1": "6 Ga (2 at 2.81 and 4 at 2.82 Å) and 6 Al at 2.92 Å [cuboctahedron]", "Al2": "6 Ga at 2.78 to 2.82 Å and 6 Al at 2.92 Å [cuboctahedron]", "Al3": "3 Ag at 2.78 Å, 3 Ga (1 at 2.78 and 2 at 2.79 Å) and 6 Al at 2.92 Å [cuboctahedron]"}, "lowest_mixture_of_other_formulas": [{"formula": "Al", "share_of_atoms": 0.4}, {"formula": "Ga", "share_of_atoms": 0.4}, {"formula": "AgAl", "space_group": "Pmmn", "share_of_atoms": 0.2, "formation_energy_eV_per_atom": -0.043, "structure_is_from": "Alexandria"}], "energy_above_that_mixture_meV_per_atom": 75}, "notes_on_the_results": {"notes": ["DFT reaches this structure both by itself and after a learned potential has taken the relaxation's first steps. No distortion of lower symmetry was looked for, except any that an order of spins or orbitals brings, so the crystal may be unstable against one.", "The crystal's structure is within 0.1 Å of space group R-3m.", "No moments survive from a start with parallel spins."]}, "run_times": {"relaxation_and_ground_state": ["The learned potential PET-MAD, first guess at the structure, which DFT may not use (10 atoms): 13 s on 4 vCPUs (AMD EPYC).", "r²SCAN single point, 3 runs (10 atoms): from 10 s (216 k-points, light settings) to 17 s (64 k-points, spin-polarised) on 4 vCPUs (AMD EPYC), summing to 43 s.", "r²SCAN single point (10 atoms, 216 k-points, spin-polarised, light settings): 7 s on 16 vCPUs (AMD EPYC).", "r²SCAN relaxation, 4 runs (10 atoms): from 6 s (96 k-points, 2 steps) to 23 s (648 k-points, 7 steps) on 16 vCPUs (AMD EPYC), summing to 61 s.", "r²SCAN single point with band energies (10 atoms, 338 k-points, bands at 406 k-points): 14 s on 16 vCPUs (AMD EPYC).", "Together these used 26 vCPU-minutes."]}}